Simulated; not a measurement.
{"property": "XPS core-level shifts at a defect", "host": "monoclinic HfO₂", "formula": "HfO2", "space_group": "P2_1/c", "defect": "Al on a site of Hf next to an interstitial F", "symbol": "Al_Hf–F_i(-2)", "charge": -2, "series": ["Core-level shifts of F in monoclinic HfO₂", "Core-level shifts of Al in monoclinic HfO₂", "Core-level shifts of the host's atoms around a guest on a site of Hf next to an interstitial F in monoclinic HfO₂"], "method": "Every value is calculated by DFT, and not measured, in the plane-wave PAW program VASP 6.6.1. The cell has 144 sites, on a lattice from r²SCAN in our DFT code, with one mean-value k-point, a cutoff of 410 eV and the PAW files Al_GW, F, Hf_sv_GW and O. The start is the lowest state of this charge in an earlier search of many sites, shapes and spins, in r²SCAN and HSE06. Its relaxation is in the meta-GGA r²SCAN, as a closed shell. That state's bonds, charges and core levels are used to choose at most three atoms, within 5.5 Å of the defect. On that structure, r²SCAN, the screened hybrid HSE06 and the GGA PBEsol give each one's binding energy as the difference of two total energies (ΔSCF), without and with a whole core hole. Its electron leaves the cell, the valence electrons relax, and the atoms and the other core electrons are held. The hole has no spin, and there is no spin–orbit coupling. Such an energy holds a constant of the PAW file, so only its shift is given, from a reference in the same supercell. Our own code aligns each cell with the perfect one by its far atoms' core levels, and takes out the potential of a charged defect's images, as Kumagai and Oba's point charges (Phys. Rev. B 89, 195205) in the crystal's calculated static permittivity. Bader charges are from critic2, with the smooth valence density summed in the whole density's basins, so they can differ from all-electron ones. The warm-ups start from neutral atoms' density, which in a charged cell draws a harmless warning from VASP's mixer (BRMIX).", "definitions": "A positive shift is to a higher binding energy. It's that between two peaks of one sample, with one Fermi level, in the limit of few defects. A defect that moves the Fermi level also moves all the peaks together, which isn't counted. A charged defect's own potential is counted, with no screening by free carriers or by a nearby defect of the other sign. The initial-state part is from the Kohn–Sham core level in the ground state, and the screening part is the rest, which is negative where the electrons screen the hole better than at the reference. The final state is the one that an SCF with a closed shell reached, and there are no satellites, widths or intensities. Few atoms lie beside a dilute defect, so a shift doesn't show that its peak could be seen. A small v is a vacancy.", "lab_check": "This method missed its lab check, whose mark was a mean miss of 25%. On 36 shifts of a host's atom with one or two known bonds changed, r²SCAN's mean miss was 0.63 eV, or 56% of the measured shifts' mean size (59% in HSE06 and 52% in PBEsol). Of the 34 that were measured at 0.3 eV or more, it gave 33 the right sign and 1 almost no shift, but it gave the smaller shift of Si–H in silicon the wrong sign. All are lines of O, C, Si, Ge or As, so no metal's line was checked, and none was measured at a lone defect in a bulk crystal. They are of the same bond at a surface, at an interface or in a film, where its strain, screening and charge differ. Our shift was too large in 13 of the 14 where our defect was charged (mostly O–H), and too small in 15 of the 22 where it was neutral. On 6 shifts between two forms of a guest, mostly in heavily doped or implanted samples, r²SCAN's mean miss was 2.55 eV (89%), with every sign right. Most of that miss is from two shifts in SiO₂ between forms of opposite charge, which it made about 2.5 times too large.", "known_error": "In our tests in r²SCAN, a cell about twice as large moved 35 shifts at 16 charged defects by a mean 0.02 eV (1.5% of their mean size) and at most 0.08, and 12 shifts at 6 neutral ones by a mean 0.04 eV (6%) and at most 0.15, at a deep defect in silicon. A cutoff of 600 eV with harder PAW files for the light elements moved 20 shifts by a mean 0.01 eV (0.7%). Like atoms' core levels in the perfect cells differ by up to 0.04 eV, and mostly by under 0.01, so a shift of under 0.1 eV means little. Searching 61 defects again, with three times the random moves, found a lower state at 7 of their 183 stable charges (4%).", "notes": ["In our tests on a few gas molecules, the frozen core of this PAW file for Al put two Al 2p shifts a mean 0.15 eV (12%) off all-electron ΔSCF's in PySCF."], "lines": [{"line": "F 1s", "atom": "F2", "which": "the defect's own F", "neighbours_in_r²SCAN": "3 Hf at 2.14 to 2.49 Å, 7 O at 2.37 to 2.75 Å and 1 Al at 2.68 Å", "Bader_charge_in_r²SCAN_e": -0.79, "against": "the line of F_O(+1) in the same crystal", "shift_eV": {"r²SCAN": -2.03, "HSE06": -2.09, "PBEsol": -1.92}, "agreement_between_methods": "The three methods agree on the sign. They span 0.17 eV, or 8% of their mean size.", "parts_in_r²SCAN_eV": {"initial_state": -1.9, "screening": -0.13}, "alignment_and_images_included_in_r²SCAN_eV": -0.57, "reference_sites_in_r²SCAN": [{"neighbours": "3 Hf at 2.15 to 2.28 Å and 6 O at 2.48 to 2.77 Å", "Bader_charge_e": -0.79}]}, {"line": "Al 2p", "atom": "Al3", "which": "the defect's own Al", "neighbours_in_r²SCAN": "5 O at 1.83 to 2.13 Å", "Bader_charge_in_r²SCAN_e": 2.5, "against": "the line of Al_Hf(-1) in the same crystal", "shift_eV": {"r²SCAN": -0.18, "HSE06": -0.17, "PBEsol": -0.15}, "agreement_between_methods": "The three methods agree on the sign. They span 0.03 eV, or 18% of their mean size.", "parts_in_r²SCAN_eV": {"initial_state": -0.23, "screening": 0.05}, "alignment_and_images_included_in_r²SCAN_eV": -0.11, "reference_sites_in_r²SCAN": [{"neighbours": "6 O at 1.85 to 2.12 Å", "Bader_charge_e": 2.52}]}, {"line": "O 1s", "atom": "O5", "which": "the O whose bonds the defect changes most, or one of several such, which is on or near a site of its own, 1.8 Å from the nearest part of the defect", "neighbours_in_r²SCAN": "1 Al at 1.83 Å, 2 Hf at 2.06 to 2.07 Å and 1 F at 2.37 Å", "Bader_charge_in_r²SCAN_e": -1.39, "against": "the line of O on the same kind of site in the perfect crystal", "shift_eV": {"r²SCAN": -0.43, "HSE06": -0.44, "PBEsol": -0.41}, "shift_from_the_mean_line_of_all_its_sites_eV": {"r²SCAN": -0.67, "HSE06": -0.69, "PBEsol": -0.65}, "agreement_between_methods": "The three methods agree on the sign. They span 0.03 eV, or 7% of their mean size.", "parts_in_r²SCAN_eV": {"initial_state": -0.67, "screening": 0.24}, "alignment_and_images_included_in_r²SCAN_eV": -0.37, "reference_sites_in_r²SCAN": [{"share": 0.5, "neighbours": "4 Hf at 2.14 to 2.25 Å", "Bader_charge_e": -1.35, "shift_from_the_mean_eV": 0.24}, {"is_this_atom's": true, "share": 0.5, "neighbours": "3 Hf at 2.04 to 2.14 Å", "Bader_charge_e": -1.29, "shift_from_the_mean_eV": -0.24}]}], "structure_in_r²SCAN": {"shape": "One O lies between the sites, with 3 Hf at 2.03 to 2.30 Å, 1 F at 2.38 Å and 3 O at 2.41 to 2.61 Å. One F lies between the sites, with 3 Hf at 2.14 to 2.49 Å, 7 O at 2.37 to 2.75 Å and 1 Al at 2.68 Å. One Al lies 0.32 Å from a 7-fold site of Hf, with 5 O at 1.83 to 2.13 Å. A 3-fold site of O is empty, 1.29 Å from the O, 1.24 Å from the F and 2.41 Å from the Al. The empty site of O is of kind 2 of 2, which has 3 Hf at 2.04 to 2.14 Å in the perfect crystal.", "largest_force_eV_per_Å": 0.03, "triplet_above_the_closed_shell_at_this_structure_and_k_point_eV": 4.56, "nearest_and_most_shifted_atoms": {"columns": "atom, x, y and z (Å from the defect's middle), Bader charge (e), and initial-state shift (eV; Al 2p, F 1s, Hf 4f and O 1s) from its own site in the perfect crystal, or for one of the defect's own atoms from its reference", "rows": ["O1 -0.258 -0.442 1.535 -1.28 -1.28", "F2 0.731 0.988 -0.092 -0.79 -1.90", "Al3 -0.591 -0.572 -1.831 +2.50 -0.23", "Hf4 1.539 -0.944 0.728 +2.66 -0.19", "O5 0.540 0.735 -2.436 -1.39 -0.67", "O6 0.867 -1.534 -1.153 -1.41 -0.37", "O7 -1.261 -1.973 -2.886 -1.46 -0.38", "O8 -1.838 0.330 -0.673 -1.47 -0.51", "Hf9 -0.935 1.494 1.145 +2.65 -0.33", "O10 -1.781 0.468 -3.256 -1.39 -0.59", "Hf11 -1.344 -0.584 3.555 +2.65 -0.35", "O12 3.023 0.503 -0.560 -1.33 -0.62", "O13 -0.448 1.220 3.269 -1.28 -0.61", "O14 0.623 2.784 1.529 -1.28 -0.47", "Hf15 2.162 1.892 -1.924 +2.67 -0.12", "O16 0.776 -2.766 1.309 -1.28 -0.55", "O17 -1.781 -2.312 -0.267 -1.31 -0.85", "O18 3.297 -2.123 -0.311 -1.37 -0.52"]}, "references": {"Al_Hf(-1)": "One Al lies on a 7-fold site of Hf, with 6 O at 1.85 to 2.12 Å.", "F_O(+1)": "One F lies on a 3-fold site of O, with 3 Hf at 2.15 to 2.28 Å and 6 O at 2.48 to 2.77 Å. The site of O that holds F is of kind 2 of 2, which has 3 Hf at 2.04 to 2.14 Å in the perfect crystal."}, "primitive_cell_Å": ["5.1136 0.0000 -0.0068", "0.0000 5.1816 0.0000", "-0.8647 0.0000 5.2237"], "supercell_matrix": [[-1, 2, -1], [1, 2, 1], [2, -1, -1]], "nearest_image_Å": 12.4}, "run_times": ["r²SCAN relaxation in VASP, with core levels and a triplet's single point, 2 runs (144 to 145 atoms): 535 to 1,300 s each on 16 vCPUs (AMD EPYC, Intel Xeon).", "r²SCAN relaxation of the perfect cell in VASP, with core levels and Bader charges (144 atoms): 341 s on 16 vCPUs (AMD EPYC).", "r²SCAN relaxation in VASP, with core levels, a triplet's single point and Bader charges (144 atoms): 707 s on 16 vCPUs (AMD EPYC).", "r²SCAN single point in VASP, and its Bader charges in critic2, 4 runs (144 to 145 atoms): 180 to 326 s each on 16 vCPUs (AMD EPYC, Intel Xeon).", "r²SCAN single points without a core hole and with each, in VASP, from a semilocal warm-up, 4 runs (144 to 145 atoms): 285 to 891 s each on 16 vCPUs (AMD EPYC, Intel Xeon).", "HSE06 single point without a core hole, in VASP, from a semilocal warm-up, 4 runs (144 to 145 atoms): 1,096 to 1,950 s each on 16 vCPUs (AMD EPYC, Intel Xeon).", "HSE06 single point with a core hole, in VASP, from a semilocal warm-up, 7 runs (144 to 145 atoms): 1,254 to 1,712 s each on 16 vCPUs (AMD EPYC, Intel Xeon).", "PBEsol single points without a core hole and with each, in VASP, from a semilocal warm-up, 4 runs (144 to 145 atoms): 345 to 580 s each on 16 vCPUs (AMD EPYC).", "PBEsol single point without a core hole, in VASP, from a semilocal warm-up (144 atoms): 222 s on 16 vCPUs (AMD EPYC)."]}